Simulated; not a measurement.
{"formula": "Y3MgIn2", "space_group": "P4/mmm", "property": "plasma frequency and Fermi velocity", "method": {"name": "r²SCAN", "program": "The DFT code and BoltzTraP2 26.3.1", "known_error": "In our tests on 28 metals, its plasma frequencies missed the measured ones by 13% in the median and were mostly too high, most of all in the magnets Fe and FeSn, at 1.7 and 2.6 times the measured."}, "notes": ["BoltzTraP2 interpolated the bands from 819 irreducible k-points. The sums over the Fermi surface are at 300 K, without spin–orbit coupling. The plasma frequency is Drude's, unscreened. All electrons are taken to have one mean free path λ, which isn't calculated. Correlations that make electrons heavier are left out."], "caution": "The crystal's structure or ground state is in some doubt; see the notes after the results.", "structure": {"cell": {"a": 3.768, "c": 11.273}, "sites": [["Y", "1a", 0, 0, 0], ["Y", "2g", 0, 0, 0.3344], ["Mg", "1d", 0.5, 0.5, 0.5], ["In", "2h", 0.5, 0.5, 0.1722]], "relaxed_in": "r²SCAN", "starting_structure": "a calculated one from the Alexandria database"}, "values": {"plasma_frequency_eV": 2.77, "rms_fermi_velocity_1e5_m_per_s": 3.76, "resistivity_times_mean_free_path_1e-16_ohm_m2": 26.9, "lowest_plasma_frequency_eV": 1.85, "highest_plasma_frequency_eV": 3.13, "resistivity_times_mean_free_path_along_best_axis_1e-16_ohm_m2": 21.5, "resistivity_times_mean_free_path_along_worst_axis_1e-16_ohm_m2": 53.7}, "ground_state": {"method": "r²SCAN", "program": "dft", "energy_above_hull_meV_per_atom": 51, "magnetic_order": "none"}, "notes_on_the_results": {"notes": ["The plasma frequency is 3.13 eV in the ab plane and 1.85 along c, with a root mean square of 2.77. On their own k-mesh, these sums have 0.55 states per eV and atom at the Fermi level.", "The resistivity times λ is 21.5 × 10⁻¹⁶ Ω m² in the ab plane and 53.7 along c, with a harmonic mean of 26.9.", "The remaining notes are on the crystal's structure and ground state.", "Another structure of this formula, one from Alexandria in space group Cmmm, lies 24 meV per atom below the crystal."]}, "run_times": {"this_property": ["r²SCAN single point with band energies, 2 runs (6 atoms, 288 k-points): 10 s (bands at 56 k-points) and 13 s (bands at 140 k-points) on 4 vCPUs (Intel Xeon).", "r²SCAN single point with band energies, 5 runs (6 atoms, 288 k-points): from 8 s (bands at 315 k-points) to 14 s (bands at 320 k-points) on 16 vCPUs, summing to 52 s.", "BoltzTraP2, band interpolation and Boltzmann transport, 4 runs (6 atoms): from 4 s (6 bands, 56 irreducible k-points) to 10 s (7 bands, 819 irreducible k-points) on 4 vCPUs (AMD EPYC), summing to 25 s.", "Together these used 17 vCPU-minutes."]}}